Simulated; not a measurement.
{"subject": "Diffusion of one Cu adatom on one layer of pseudomorphic Pt on Ru(0001)", "series": ["Adatoms on one layer of pseudomorphic Pt on Ru(0001), in which the adatom changes", "Cu adatoms on Ru(0001), with a pseudomorphic cap beneath them, in which the cap changes"], "substrate": "The cell has Pt₁₆Ru₄₈ and one adatom, in 10.79 × 10.79 Å at 60°, and is 21.9 Å high. It was cut from the hcp crystal (a = 2.697 Å in r²SCAN+rVV10, and r²SCAN+rVV10's c/a of 1.577), with close-packed rows along x, and its lowest 32 atoms are held. The added element's arrangement is a chosen model, begun on the sites that continue the metal's own stacking, and wasn't compared with others, such as mixed, clustered or misfitted ones. The clean slab was relaxed in each semilocal method, also from one random shake, which found nothing lower by over 0.02 eV. No other reconstruction was tried, whatever the real face does.", "method": {"r²SCAN+rVV10": "Plane-wave PAW in the DFT code, with a cutoff of 570 eV (the middle of a smooth one), 3 × 3 k-points centred on Γ, Gaussian smearing of 0.15 eV extrapolated to zero, and a dipole correction. Sites and saddles were run without spin, unless a test of each found a lower magnetic state. Each site and saddle is converged to 0.03 eV/Å on DFT's own forces, and each saddle's DFT curvature along its path is negative or nearly zero, unless a doubt says otherwise. Forces had an SCF tolerance of 1e-6 eV an atom, which is looser than the default. Each energy had the default, and the program's search for lower electronic states.", "PBEsol": "Converged in the same way at its own lattice constant (-0.2%), with a cutoff of 420 eV. Its points began at r²SCAN+rVV10's, and it had no search of its own for other sites or paths.", "RPBE": "Converged in the same way at its own lattice constant (+1.4%), with a cutoff of 420 eV. Its points began at r²SCAN+rVV10's, and it had no search of its own for other sites or paths.", "search": "The learned potential PET-MAD-S v1.6.0, corrected to this case's 12 r²SCAN+rVV10 points, proposed the structures. From 6 unlike places it found 2 sites and traced 1 path between sites, and 4 exchanges with one surface atom, of which DFT followed the lowest if it came within about 0.6 eV of the hops. Every energy here is DFT's, but which sites a saddle joins, and the stability of each point in other directions, rest on that corrected potential. An exchange that DFT didn't follow can still end far below the adatom's lowest site.", "left_out": "The energies have no zero-point or thermal part, and no spin–orbit coupling. The cell is neutral, and the surface has no defects but those named."}, "known_errors": ["No measurement on a strained, capped, alloyed or partly covered metal was compared. Against 87 measured barriers on flat faces, mostly of metals, r²SCAN+rVV10's median error is 26% (0.08 eV), more often too high than too low, which misses our mark of 20%. Between cases that share an adatom or a substrate and differ by over 0.1 eV, it has the right order in 169 of 186 pairs, with a mean error of 47% of the mean difference. The measurements have errors too, and those of different laboratories sometimes differ severalfold. On the 67 that all three have, the median errors are 25% in r²SCAN+rVV10, 26% in PBEsol and 19% in RPBE.", "Against 26 measured adsorption energies of metal atoms, nearly all on metals, r²SCAN+rVV10's median error is 26% (0.53 eV; always guessing the measured median gives 15%), and it binds too strongly in 21. That misses our mark of 10%.", "A harder search from other starts, begun on another potential, was made for 24 random cases of this sort. It changed none of 31 barriers by over 0.03 eV, and 2 more had a value in only one of the searches. Rearranged structures are only met by chance, and it met one over 0.1 eV below the usual search's lowest in 1 of those cases. In one its lowest site was 1.6 eV (20%) higher.", "In 15 random cases on flat metals, two more layers with a finer k-mesh and more vacuum changed barriers by a mean of 0.01 eV (2% of their mean size) and at most 0.03 eV, and adsorption energies by a mean of 0.04 eV (1% or less of their mean size) and at most 0.14 eV. In 1 case the larger cell gave no barrier. In one more the two cells' lowest sites were unlike structures, 2.8 eV apart.", "In 11 random cases on flat metals, a wider cell changed barriers by a mean of 0.01 eV (3% of their mean size) and at most 0.07 eV, and adsorption energies by a mean of 0.04 eV (1% of their mean size) and at most 0.11 eV. In one more the two cells' lowest sites were unlike structures, 1.1 eV apart."], "meanings": "An adsorption energy is from the clean slab and the free atom, and is negative where the atom binds. A barrier for hopping is the highest saddle on the lowest route that was found from the adatom's lowest site to a copy of it, less that site's energy. A structure counts as rearranged, and not as a site, if an atom of the slab has left its place, or if the adatom lies over 2 Å below where it would touch the slab from above (by covalent radii).", "energies_eV": {"barrier for hopping, in the easiest direction": {"r²SCAN+rVV10": 0.141, "PBEsol": 0.14, "RPBE": 0.115}, "adsorption energy": {"r²SCAN+rVV10": -3.377, "PBEsol": -3.276, "RPBE": -2.457}}, "agreement_between_methods": ["The barrier for hopping spans 0.026 eV among these 3 methods, or 20% of their mean size.", "The adsorption energy spans 0.920 eV among these 3 methods, or 30% of their mean size.", "They agree on the sign of each energy that more than one of them gives."], "rates_per_second": {"about": "At 25, 100, 250 and 400 °C, for crossing one copy of that saddle from the site that its barrier counts from, by transition-state theory with no tunnelling or recrossing. Every method takes r²SCAN+rVV10's prefactors, which treat the adatom alone, on a held slab, as a quantum harmonic oscillator. The prefactors haven't been checked against measurements, and an error of 0.1 eV in a barrier changes a rate 49-fold at 25 °C and 5.6-fold at 400 °C.", "hopping, in the easiest direction": {"prefactor": "2.2e12, 2.2e12, 2.2e12, 2.2e12 (from vibrations of 2.9, 2.9 and 6.2 THz at the site, and 3.8 and 6.2 THz across the saddle)", "note": "The barrier is under 3 kT from 250 °C in RPBE, and from 400 °C in r²SCAN+rVV10 and PBEsol. The motion is then no longer by separate hops, and the rate is only a scale.", "r²SCAN+rVV10": "9.1e9, 2.7e10, 9.7e10, 1.9e11", "PBEsol": "9.5e9, 2.8e10, 9.9e10, 2.0e11", "RPBE": "2.5e10, 6.2e10, 1.7e11, 3.0e11", "fastest_over_slowest": "2.8, 2.2, 1.8, 1.6"}}, "routes_in_r²SCAN+rVV10": {"barrier for hopping, in the easiest direction": "Routes of this height span the whole plane. On the corrected potential one of them has 2 moves, of 1.6 and 1.6 Å, and advances by (-1.4, 2.3) Å."}, "sites_and_saddles_in_r²SCAN+rVV10": {"lowest site": {"place": "an fcc hollow (above no atom of the second layer)", "nearest_neighbours_A": "3 Pt at 2.49", "height_over_the_clean_slab's_outermost_atom_A": 1.93, "most_displaced_atom_of_the_slab": "Pt, by 0.03 Å", "adatom's_Bader_charge_e": 0.37, "adatom's_Hirshfeld_moment_muB": 0.0, "change_in_the_work_function_eV": -0.58, "atoms_around_the_adatom_A": "Cu 0.00 0.00 0.00; Pt 1.37 0.79 -1.92; Pt 0.00 -1.59 -1.92; Pt -1.37 0.79 -1.92; Pt 2.70 -1.56 -1.92; Pt 0.00 3.12 -1.92; Pt -2.70 -1.56 -1.92"}, "saddle of the hop": {"energy_over_the_lowest_site_eV": 0.141, "place": "a bridge", "nearest_neighbours_A": "2 Pt at 2.43", "height_over_the_clean_slab's_outermost_atom_A": 1.96, "most_displaced_atom_of_the_slab": "Pt, by 0.05 Å", "adatom's_Bader_charge_e": 0.37, "adatom's_Hirshfeld_moment_muB": 0.0, "change_in_the_work_function_eV": -0.6, "adatom's_rough_share_of_the_motion_along_the_path": 0.99, "atoms_around_the_adatom_A": "Cu 0.00 0.00 0.00; Pt 0.68 1.22 -1.99; Pt -0.71 -1.20 -1.99; Pt 2.00 -1.16 -1.92; Pt -2.03 1.17 -1.92; Pt 0.66 -3.51 -1.95; Pt 3.37 1.18 -1.96; Pt -3.40 -1.16 -1.95; Pt -0.69 3.52 -1.95"}, "other site 1": {"energy_over_the_lowest_site_eV": 0.019, "place": "an hcp hollow (above an atom of the second layer)", "nearest_neighbours_A": "3 Pt at 2.50", "height_over_the_clean_slab's_outermost_atom_A": 1.93, "most_displaced_atom_of_the_slab": "Pt, by 0.03 Å", "adatom's_Bader_charge_e": 0.37, "adatom's_Hirshfeld_moment_muB": 0.0, "change_in_the_work_function_eV": -0.59, "atoms_around_the_adatom_A": "Cu 0.00 0.00 0.00; Pt 1.37 -0.79 -1.93; Pt -1.37 -0.79 -1.93; Pt 0.00 1.59 -1.93; Pt 0.00 -3.12 -1.92; Pt 2.70 1.56 -1.92; Pt -2.70 1.56 -1.92"}}, "clean_surface": {"work_function_eV": {"r²SCAN+rVV10": 5.62, "PBEsol": 5.62, "RPBE": 5.34}, "top_layer's_d_band_centre_from_the_Fermi_level_eV": {"r²SCAN+rVV10": {"Pt": -2.79}}}, "free_atom": {"moment_muB": {"r²SCAN+rVV10": 1.0, "PBEsol": 1.0, "RPBE": 1.0}}, "run_times": ["r²SCAN+rVV10 relaxation of a bulk metal in the DFT code (2 atoms): 12 s on 8 vCPUs (AMD EPYC).", "r²SCAN+rVV10 relaxation of a clean slab (64 atoms): 545 s on 16 vCPUs (AMD EPYC).", "search for sites and paths on the learned potential PET-MAD-S v1.6.0 (65 atoms): 317 s on 8 vCPUs (AMD EPYC).", "r²SCAN+rVV10 single points that steer the search in the DFT code, 2 runs (65 atoms): 80 to 189 s each on 16 vCPUs (AMD EPYC).", "search for sites and paths on the learned potential PET-MAD-S v1.6.0, corrected to the DFT points so far, 2 runs (65 atoms): 158 to 166 s each on 8 vCPUs (AMD EPYC, Intel Xeon).", "r²SCAN+rVV10 points that settle a minimum, and its search for lower states, in the DFT code, 2 runs (65 atoms): 2,985 to 3,523 s each on 16 vCPUs (Intel Xeon).", "r²SCAN+rVV10 points that settle a saddle, and its search for lower states, in the DFT code (65 atoms): 663 s on 16 vCPUs (AMD EPYC).", "r²SCAN+rVV10 single point of a clean slab, with the search for lower states, in the DFT code (64 atoms): 586 s on 16 vCPUs (AMD EPYC).", "r²SCAN+rVV10 states of a free atom in the DFT code (1 atoms): 40 s on 8 vCPUs (AMD EPYC).", "r²SCAN+rVV10 single points for the adatom's vibrations in the DFT code, 2 runs (65 atoms): 250 to 252 s each on 16 vCPUs (AMD EPYC).", "PBEsol relaxation of a bulk metal in the DFT code (2 atoms): 8 s on 8 vCPUs (AMD EPYC).", "PBEsol relaxation of a clean slab, 2 runs (64 atoms): 16 to 187 s each on 16 vCPUs (AMD EPYC).", "PBEsol single point of a clean slab, with the search for lower states, in the DFT code (64 atoms): 298 s on 16 vCPUs (AMD EPYC).", "PBEsol states of a free atom in the DFT code (1 atoms): 11 s on 8 vCPUs (AMD EPYC).", "PBEsol points that settle a minimum, and its search for lower states, in the DFT code, 2 runs (65 atoms): 217 to 662 s each on 16 vCPUs (AMD EPYC, Intel Xeon).", "PBEsol points that settle a saddle, and its search for lower states, in the DFT code (65 atoms): 322 s on 16 vCPUs (Intel Xeon 6975P-C).", "RPBE relaxation of a bulk metal in the DFT code (2 atoms): 8 s on 8 vCPUs (AMD EPYC).", "RPBE relaxation of a clean slab, 2 runs (64 atoms): 16 to 191 s each on 16 vCPUs (AMD EPYC).", "RPBE single point of a clean slab, with the search for lower states, in the DFT code (64 atoms): 202 s on 16 vCPUs (AMD EPYC).", "RPBE states of a free atom in the DFT code (1 atoms): 11 s on 8 vCPUs (AMD EPYC).", "RPBE points that settle a minimum, and its search for lower states, in the DFT code, 2 runs (65 atoms): 306 to 738 s each on 16 vCPUs (AMD EPYC, Intel Xeon).", "RPBE points that settle a saddle, and its search for lower states, in the DFT code (65 atoms): 588 s on 16 vCPUs (Intel Xeon)."]}